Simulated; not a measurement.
{"material": "amorphous B₆₉Ca₂₁Si₁₀ oxide", "nominal_atomic_percent": {"B": 28.22, "Ca": 8.59, "O": 59.1, "Si": 4.09}, "how_its_cells_were_made": "The learned potential PET-MAD-S 1.6 cooled 6 melts of about 99 atoms (starting temperature 2900 to 3200 K) at 81 to 89 K/ps, with its pressure corrected to DFT's, to 45% of their starting temperature, and then to 300 K in a few ps. VASP, in r²SCAN+rVV10 without spin, then relaxed each glass's atoms and volume at 0 K. Springs kept the hot anions from pairing. So fast a quench leaves more disorder than a real glass has, and the composition may really crystallise or unmix.", "cell": "Number 2 of 6. One cell's values scatter about the glass's.", "atoms_in_the_cell": {"B": 28, "Ca": 8, "O": 58, "Si": 4}, "structure": {"method": "A learned potential's quench, last relaxed in r²SCAN+rVV10 by our DFT code.", "cubic_cell_side_angstrom": 10.683, "positions_angstrom": {"B": [[4.34, 1.11, 6.23], [5.25, 4.52, 5.02], [10.22, 0.86, 4.85], [3.67, 6.28, 4.74], [8.93, 5.63, 1.7], [8.38, 9.78, 6.57], [7.81, 0.14, 4.31], [4.86, 8.74, 0.98], [1.09, 8.19, 0.34], [4.87, 6.77, 2.52], [1.34, 10.09, 3.81], [9.5, 0.51, 8.51], [3.99, 4.47, 9.58], [3.65, 9.43, 6.64], [7.45, 3.54, 4.54], [1.06, 1.38, 9.32], [8.39, 9.92, 10.26], [0.75, 7.84, 2.8], [1.53, 3.62, 3.53], [1.46, 3.91, 9.92], [4.76, 6.57, 10.66], [10.2, 3.62, 0.76], [5.56, 2.63, 10.25], [2.48, 8.22, 4.9], [9.76, 3.06, 5.85], [0.32, 5.68, 4.16], [8.23, 7.27, 6.22], [4.72, 2.79, 8.03]], "Ca": [[5.56, 3.79, 2.0], [3.42, 9.74, 9.54], [1.93, 1.58, 1.35], [2.53, 6.6, 8.19], [8.19, 1.53, 1.82], [9.35, 7.29, 9.16], [2.19, 5.78, 1.37], [4.73, 10.42, 3.02]], "O": [[4.99, 7.91, 10.54], [4.54, 5.6, 5.52], [10.21, 8.48, 2.75], [10.48, 6.26, 5.27], [2.62, 6.94, 5.39], [2.04, 10.66, 2.88], [6.87, 0.28, 3.39], [9.08, 0.71, 4.08], [2.54, 4.78, 9.9], [10.37, 2.34, 1.04], [7.76, 8.18, 2.51], [9.11, 4.35, 1.25], [4.56, 5.84, 9.55], [4.59, 6.01, 1.24], [4.58, 10.02, 0.79], [7.25, 3.15, 3.29], [6.47, 2.33, 0.47], [0.5, 10.57, 4.76], [5.44, 2.1, 8.96], [6.07, 6.23, 3.1], [7.95, 8.86, 9.62], [0.53, 4.33, 4.17], [7.59, 7.22, 5.04], [4.17, 1.09, 4.87], [3.71, 6.45, 3.39], [1.56, 2.69, 9.4], [4.07, 3.95, 8.25], [8.59, 6.14, 6.95], [10.44, 8.48, 0.18], [8.81, 0.45, 9.68], [4.89, 8.19, 2.25], [9.01, 0.03, 7.32], [1.75, 0.46, 10.0], [4.63, 2.32, 6.75], [8.6, 5.76, 3.04], [1.59, 7.98, 1.63], [1.96, 7.92, 10.02], [9.0, 6.72, 0.88], [4.16, 10.68, 7.0], [4.05, 1.92, 2.43], [7.61, 10.12, 5.5], [10.26, 3.98, 6.75], [4.58, 3.61, 10.57], [0.75, 6.41, 3.1], [2.16, 2.66, 4.31], [10.47, 1.91, 5.66], [1.91, 3.81, 2.26], [0.34, 6.23, 7.9], [0.02, 1.16, 8.46], [3.33, 9.22, 5.29], [0.39, 4.41, 10.65], [4.55, 3.72, 4.15], [6.54, 4.31, 5.31], [8.59, 9.91, 0.98], [1.52, 8.59, 4.0], [8.58, 8.44, 6.87], [3.42, 8.55, 7.59], [8.58, 3.27, 5.26]], "Si": [[7.51, 6.92, 3.45], [10.15, 5.59, 6.74], [9.13, 8.4, 1.51], [3.7, 2.35, 3.92]]}}, "density": {"method": "The volume that VASP's r²SCAN+rVV10 gave after the learned potential's quench.", "known_error": "It was 4% from the measured density (root mean square) in 45 oxide glasses and dense films.", "g_per_cm3": 2.27}, "thermal_conductivity": {"method": "Calculated by the harmonic theory of Allen and Feldman, in r²SCAN+rVV10 without spin, by our plane-wave PAW DFT code. That relaxed the cell's atoms again at its volume, to 0.003 eV/Å, and found its force constants by perturbation theory, at 500 eV and Γ. They were interpolated to 4×4×4 wavevectors, with the long-ranged forces of the Born charges. A mode's diffusivity sums its couplings to the others by the heat flux, and we gave that sum's delta function a Gaussian's standard deviation of 1.8 meV, which is four spacings of the lower half of the modes. The modes have Bose–Einstein statistics, and the structure is frozen at every temperature. Anharmonicity, the long free paths of sound waves, any electrons' heat and a film's interfaces are left out.", "known_error": "It usually reads low, and it failed its check on films. For about 55 bulk oxide glasses at room temperature, it gave a median 0.8 of the measured value, and 0.65 to 1.1 for eight in ten. About a quarter of those were measured as diffusivities, which we multiplied by our own heat capacities. For 19 oxide and nitride films the median was 0.8 too, but that range was 0.5 to 1.6, and it predicted the changes between one laboratory's films no better than assuming none. In–Zn and In–Ga–Zn oxides read 0.45 to 0.75, and no oxide of Hf or Zr could be checked. Other temperatures are nearly unchecked, and the cold values can be much lower still, as Si₃N₄'s was at 100 K.", "at_300_k_w_per_m_k": 0.641, "along_x_y_and_z_at_300_k_w_per_m_k": [0.519, 0.779, 0.625], "by_temperature_w_per_m_k": {"100 K": 0.334, "150 K": 0.444, "200 K": 0.525, "250 K": 0.589, "300 K": 0.641, "400 K": 0.721, "500 K": 0.779, "600 K": 0.82}}, "dielectric_response": {"method": "Perturbation theory in r²SCAN+rVV10 by our DFT code, on a shifted 2×2×2 mesh, with the ions' part from the harmonic modes at Γ. One soft mode can dominate that part in a cell.", "known_error": "These weren't themselves checked against measurements. In 356 oxide cells both constants were a median 2% above those of a method in VASP, whose static constant erred by about 25% against measured oxides. That one was 1.6 to 1.8 times too high for five of nine films with much La or Zr, and only 0.4 to 0.6 of the four highest measured constants, those of Nb₂O₅, SrTa₂O₆, LaLuO₃ and a bismuth borate.", "electronic_dielectric_constant": 2.38, "static_dielectric_constant": 5.43, "mean_born_charges_e": {"B": 2.21, "Ca": 2.33, "O": -1.61, "Si": 3.19}}, "run_times": ["r²SCAN+rVV10 relaxation, perturbation theory with a field and Allen–Feldman sums in our DFT code (98 atoms): 352 s on 16 vCPUs (AMD EPYC)."]}